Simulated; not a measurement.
{"formula": "ScSb3Te6", "space_group": "R-3m", "property": "point defect", "of": {"defect": "Sb on Sc's site"}, "method": {"name": "HSE06 supercell at one k-point, with the atoms relaxed from where r²SCAN+rVV10 left them after a search in PBEsol, and corrected for its size, with r²SCAN+rVV10's changes of energy in a larger supercell of 120 atoms", "program": "VASP 6.6.1, with our DFT code for the band gap and the permittivities, and pydefect 0.10.1 for the correction", "known_error": "This sort of defect wasn't checked systematically, but donors' levels deeper than 0.1 eV were 0.3 eV from measured ones on average, and anion vacancies' 0.5 eV; those tests had no larger supercell and no relaxation in the hybrid."}, "notes": ["Charges from +2 to 0 were calculated, in a supercell of 60 atoms whose images lie 11.5 Å apart. There, at one mean-value k-point, away from Γ, VASP relaxed ten defect structures with PBEsol, and then, with r²SCAN+rVV10, the best at each charge that the defect held. A relaxation stops, often at its first step in the second functional, once it is predicted to gain under 4 meV more in the first or 8 meV in the second, and that gain is counted. One that runs out of steps may have up to 50 meV left. The size correction (after Kumagai and Oba) uses a static permittivity of 17 to 76 by axis.", "Only the nearest neighbours are listed, so longer bonds may be left out.", "The remaining notes are on the crystal's structure and ground state.", "Without spin–orbit coupling, a narrow gap in r²SCAN+rVV10 of a compound of Sb, Te, Hg or Tl can be too wide as well as too narrow."], "caution": "Some of these results are doubtful; see the notes after them.", "structure": {"cell": {"a": 8.486, "c": 31.159}, "sites": [["Sc", "6c", 0, 0, 0.3897], ["Sb", "18h", 0.166, 0.834, 0.9348], ["Te", "3a", 0, 0, 0], ["Te", "6c", 0, 0, 0.2133], ["Te", "9e", 0.5, 0, 0], ["Te", "18h", 0.1575, 0.8425, 0.5524]], "relaxed_in": "r²SCAN+rVV10", "starting_structure": "an ordered model of a disordered alloy, made by putting other elements into a structure from the Materials Project or the Crystallography Open Database and relaxing it with the learned potential PET-OMat"}, "values": {"host_band_gap_eV": 1.02, "stable_charges": [0], "further_charges_may_be_stable": true, "transition_levels": []}, "ground_state": {"method": "r²SCAN+rVV10", "program": "our DFT code", "energy_above_hull_meV_per_atom": 8, "magnetic_order": "none"}, "notes_on_the_results": {"notes": ["VASP then relaxed the perfect cell and one of the defect's structures in HSE06, on the same lattice but without dispersion forces. The perfect cell's atoms moved by up to 0.07 Å, which gained 0.12 eV, and the defect's structures were given the same moves beforehand. The valence-band top is the perfect cell's highest level, moved by r²SCAN's step from its k-point to the true top. The gap of 1.02 eV is HSE06's by our DFT code on r²SCAN's structure, plus the 0.04 eV by which relaxing widened it at the cell's k-point. These values leave out spin–orbit coupling, which narrows the ground state's gap by 0.08 eV.", "With r²SCAN+rVV10, VASP also relaxed the states that are stable or nearly so in a larger supercell, of 120 atoms whose images lie 16.6 Å apart, and corrected them likewise. That changed their energies by +0.16 eV at 0. HSE06 wasn't run in that cell, and its energies at those charges are given the same changes.", "The defect is neutral at every Fermi level, with no level found in the gap. No positive state was found to be stable in the gap. No negative state was found to be stable in the gap.", "Counting from the valence-band top, the study from r²SCAN+rVV10's energies, in HSE06's gap of 0.98 eV on r²SCAN's structure, has no level in the gap.", "At a charge of 0, it has 6 Te at 2.89 to 3.37 Å, where Sc had 6 Te at 2.93 to 3.00 Å, and lies 0.4 Å off the site.", "The defect's own relaxation in HSE06 gained 0.01 eV at 0.", "No run was made at a negative charge, since the search stops where PBEsol shows no level of the defect's own for more electrons, so such a state isn't ruled out."]}, "run_times": {"this_property": ["Our DFT code, r²SCAN single point (20 atoms, 16 k-points): 10 s on 4 vCPUs (AMD EPYC).", "Our DFT code, r²SCAN single point (20 atoms, 108 k-points): 12 s on 16 vCPUs (AMD EPYC).", "Our DFT code, r²SCAN single point with band energies, 2 runs (20 atoms, 49 k-points): 12 s (bands at 19 k-points) and 15 s (bands at 39 k-points) on 16 vCPUs (AMD EPYC).", "Our DFT code, r²SCAN single point with band energies (20 atoms, 36 k-points, bands at 4 k-points): 14 s on 4 vCPUs (AMD EPYC).", "Our DFT code, HSE06 single point with band energies (20 atoms, 25 k-points, bands at 4 k-points): 2.4 min on 32 vCPUs (AMD EPYC).", "Our DFT code, r²SCAN DFPT Γ-point phonons, permittivity and Born charges with their ground state (20 atoms, 49 k-points, 196-point k-mesh for the density and further k-points of its own for the field's response): 9.3 min on 16 vCPUs (AMD EPYC).", "pydefect, finite-size charge corrections, 3 runs: 2 to 3 s each on 4 vCPUs (AMD EPYC), summing to 7 s.", "Its runs, timed or not, include those on the perfect crystal, and the semilocal search for the defect's structures."]}}